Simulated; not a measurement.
{"material": "amorphous LaAlO₃", "defect": "P in place of O", "method": "These results are calculated by density functional theory, in the hybrid HSE06 unless a key names another functional. The film is modelled by 6 periodic cells, with no surface, which were chosen from 8 for a low energy and a wide gap. First the learned potential PET-MAD-S 1.6 quenched them from the melt at about 60 K/ps, with springs to keep hot anions from pairing. r²SCAN then aged each by keeping whichever of over 100 local disturbances lowered it, and r²SCAN+rVV10 relaxed it to zero stress. Plain r²SCAN then relaxed its atoms once more. Each site is a random O atom of a cell. The film only relaxes about the defect, and isn't melted or annealed with it, so an impurity that was there during growth may be bonded otherwise. Our plane-wave PAW DFT code relaxed each charge at fixed volume and spin, first in r²SCAN (500 eV) from distorted starts and from the neighbouring charges' structures, and then in HSE06 (450 eV) from the best of those, at the k-point (¼, ¼, ¼), with Γ too for the band edges. Spin–orbit coupling and zero-point motion are left out. Charged cells have Kumagai and Oba's correction, and vertical levels that of Gake et al., both in our own code, with the film's dielectric constants from perturbation theory in r²SCAN, at Γ in one to three of its cells.", "known_error": "In our tests, mostly on vacancies, H and main-group guests in oxides and nitrides, a site's thermodynamic level in HSE06 moved by 0.05 eV in VASP at the same structures (root mean square), by 0.2 in a cell four times as large, and by 0.2 with 60% more starts, which moved a mean of six sites by 0.1. Most hardly moved, and a few by 1 eV or more. Those starts moved HSE06's vertical levels by 0.4 eV, and formation energies in both HSE06 and r²SCAN by 0.2, apart from two sites in Si₃N₄. Where we compared them, HSE06's gaps of such cells lay from about 1.5 eV under measured ones (SiO₂ and AlN) to about 1 over (Nb₂O₅), so whether a level near an edge is in a real film's gap isn't settled.", "check_against_measurements": "In HSE06, eleven vertical levels in amorphous oxides were 0.9 eV from measured absorption, photoemission and detrapping energies (root mean square), which misses our bar of 0.6, though an absorption also has the attraction that these leave out. The error in a change was 1.2 eV, against 2.1 for predicting none. HSE06's thermodynamic levels in two silicate glasses failed against redox potentials in melts: under 80% of pairs were in order, and changes were worse than predicting none. A melt compensates each charge and these cells don't, and the errors follow the defect's charge, by about 1 eV for each unit.", "definitions": "A level is the Fermi level at which two relaxed charges are equal in energy, whatever barrier lies between them. A vertical level keeps the atoms of its first charge, and has no attraction between electron and hole. Each method's edges are its own highest filled and lowest empty levels of the same cell with nothing added. They can be tail states, and they and the film's own traps can lie on the miscoordinated atoms that a fast quench leaves. U is the level at which a charge gains an electron less that at which it loses one. It is given only at sites where every carrier is on or beside the defect, so its mean needn't be the difference of the mean levels. A carrier counts as spread if under about half of it lies in a sphere of 15 atoms' volume. So small a cell can't hold a shallow, hydrogen-like state. A state with no unpaired electron is spin-restricted. Each method has its own state of each charge, which is the lowest that it found, except that one with a spread carrier has to be 0.7 eV lower to count, and one with a carrier trapped elsewhere 0.5 eV. Charges that weren't tried can be lower, as the film itself can trap further carriers. A bond is any contact within 0.45 Å of the covalent radii's sum that no third atom bridges at over 80°. Formation energies have the Fermi level at the method's own valence edge, and exchange atoms with black P and O₂ molecules. They leave out what the glass itself gained, where undoing the defect shows a gain. An atom's spin or share is that in its Voronoi cell.", "charges_tried": ["+1", "0", "−1"], "site": "2 of 6", "place_angstrom": [1.85, 9.47, 9.71], "bonds_of_the_O_that_was_there_in_r2scan": "Al at 1.81, Al at 1.81, La at 2.54, La at 2.84, La at 3.12 Å", "the_host_cells_atoms_by_number_of_bonds_in_r2scan": {"Al": {"4": 21}, "La": {"6": 4, "7": 9, "8": 5, "9": 3}, "O": {"3": 17, "4": 43, "5": 3}}, "structure_before_relaxing_made_from_the_r2scan_host": {"lattice_angstrom": [[11.411, -0.065, 0.473], [-0.072, 11.292, -0.058], [0.481, -0.054, 11.593]], "positions_angstrom": {"Al1": [11.92, 5.52, 1.99], "Al2": [7.65, 8.76, 8.84], "Al3": [3.62, 9.73, 10.02], "Al4": [2.26, 4.85, 5.57], "Al5": [9.8, 1.09, 1.59], "Al6": [4.79, 3.87, 7.69], "Al7": [2.15, 7.43, 3.64], "Al8": [1.24, 0.4, 2.74], "Al9": [10.94, 6.61, 10.83], "Al10": [7.54, 11.59, 9.66], "Al11": [1.24, 2.41, 1.08], "Al12": [5.51, 10.56, 7.52], "Al13": [8.91, 5.59, 6.35], "Al14": [5.72, 2.47, 2.83], "Al15": [5.04, 7.95, 3.65], "Al16": [11.21, 4.38, 7.81], "Al17": [11.03, 9.11, 3.89], "Al18": [5.98, 10.92, 4.45], "Al19": [9.51, 6.64, 3.52], "Al20": [9.07, 0.08, 4.43], "Al21": [2.03, 7.95, 8.75], "La22": [8.03, 2.12, 7.08], "La23": [11.22, 7.58, 7.05], "La24": [10.89, 3.4, 4.6], "La25": [10.33, 2.48, 10.2], "La26": [11.61, 0.79, 6.89], "La27": [2.59, 9.81, 5.88], "La28": [4.68, 11.22, 0.88], "La29": [6.4, 4.93, 4.74], "La30": [2.49, 4.85, 9.91], "La31": [4.94, 7.1, 7.62], "La32": [2.52, 1.21, 9.29], "La33": [8.25, 9.52, 1.08], "La34": [7.91, 5.55, 9.33], "La35": [8.18, 4.66, 1.39], "La36": [7.71, 8.44, 5.52], "La37": [4.89, 7.22, 0.02], "La38": [5.85, 3.12, 10.69], "La39": [0.9, 8.65, 0.45], "La40": [3.65, 1.87, 5.25], "La41": [10.57, 10.08, 9.61], "La42": [3.56, 4.71, 2.23], "O43": [9.11, 0.75, 8.87], "O44": [8.82, 0.12, 2.7], "O45": [9.65, 6.81, 5.29], "O46": [10.56, 2.89, 7.22], "O47": [4.68, 3.48, 3.88], "O48": [9.83, 9.89, 4.88], "O49": [9.22, 5.48, -0.69], "O50": [0.68, 5.33, 6.11], "O51": [7.92, 3.22, 9.22], "O52": [4.08, 0.08, 10.56], "O53": [10.43, 5.29, 2.9], "O54": [11.34, 1.49, 2.53], "O55": [7.36, 6.26, 6.75], "O56": [5.52, 7.23, 5.2], "O57": [8.68, 4.12, 5.49], "O58": [3.75, 9.01, 11.64], "O59": [9.81, 11.26, 0.18], "O60": [1.78, 3.25, 4.93], "O61": [10.53, 8.25, 11.41], "O62": [6.6, 7.56, 9.55], "O63": [9.93, 1.41, 5.13], "O64": [9.84, 5.5, 7.81], "O65": [6.07, 9.25, 0.84], "O66": [1.69, 0.32, 4.42], "O67": [11.75, 6.11, 0.35], "O68": [5.41, 0.83, 3.42], "O69": [0.8, 8.3, 4.4], "O70": [10.1, 8.11, 2.78], "O71": [1.58, 6.9, 2.04], "O72": [3.97, 3.02, 9.0], "O73": [4.21, 9.69, 8.34], "O74": [3.37, 7.13, 9.54], "O75": [4.88, 10.88, 5.86], "O76": [2.4, 1.2, 1.7], "O77": [0.5, 7.11, 8.93], "O78": [2.4, 7.83, 7.04], "O79": [4.92, 2.62, 1.3], "O80": [9.18, 8.35, 8.1], "O81": [8.06, 9.93, 10.06], "O82": [2.54, 0.83, 6.97], "O83": [7.84, 6.34, 3.25], "O84": [6.92, 0.94, 11.19], "O85": [3.41, 8.65, 3.8], "O86": [6.45, 0.52, 8.38], "O87": [5.79, 3.03, 6.52], "O88": [11.96, 4.01, 9.31], "O89": [1.6, 2.62, 10.98], "O90": [6.64, 9.19, 7.42], "O91": [9.86, 2.6, 12.53], "O92": [7.56, -0.02, 5.32], "O93": [5.54, 5.1, 8.67], "O94": [6.94, 5.09, 11.51], "O95": [2.67, 5.9, 4.26], "O96": [6.22, 9.33, 3.75], "O97": [4.9, 6.7, 2.41], "O98": [0.39, 9.89, 7.0], "O99": [3.58, 5.05, -0.03], "O100": [11.72, 0.84, 9.28], "O101": [1.25, 4.02, 1.84], "O102": [11.96, 10.05, 2.72], "O103": [3.56, 4.73, 6.75], "O104": [7.18, 3.36, 3.02], "P105": [1.85, 9.47, 9.71]}}, "gap_in_hse06_ev": 5.29, "gap_in_r2scan_ev": 4.23, "levels": [{"charges": "+1/0", "above_valence_edge_in_hse06_ev": 3.86, "below_conduction_edge_in_hse06_ev": 1.44, "above_valence_edge_in_r2scan_ev": 2.87}, {"charges": "0/−1", "above_valence_edge_in_hse06_ev": 2.19, "below_conduction_edge_in_hse06_ev": 3.1, "above_valence_edge_in_r2scan_ev": 1.51}, {"charges": "+1/−1", "above_valence_edge_in_hse06_ev": 3.02, "below_conduction_edge_in_hse06_ev": 2.27, "above_valence_edge_in_r2scan_ev": 2.19}], "vertical_levels": [{"from_charge": "0", "to_charge": "+1", "above_valence_edge_in_hse06_ev": 0.38, "below_conduction_edge_in_hse06_ev": 4.91}, {"from_charge": "0", "to_charge": "−1", "above_valence_edge_in_hse06_ev": 3.34, "below_conduction_edge_in_hse06_ev": 1.95}, {"from_charge": "−1", "to_charge": "0", "above_valence_edge_in_hse06_ev": 1.22, "below_conduction_edge_in_hse06_ev": 4.07}], "u_by_charge_in_hse06_ev": {"0": -1.66}, "states_in_hse06": [{"charge": "+1", "unpaired_electrons": 0, "carriers": "on or beside the defect", "lowest_of_the_charges_tried_at_fermi_levels": "below 3.02 eV", "formation_energy_in_r2scan_ev": 4.27, "correction_included_in_hse06_ev": 0.15, "bonds_of_the_added_P": "O at 1.73, Al at 2.31, La at 2.79, La at 2.88, La at 2.98 Å", "new_bonds_between_anions": ["O58–P105 at 1.73 Å"], "unpaired_electrons_tried_in_either_method": [0, 2], "starts": {"HSE06": 1, "r²SCAN": 16}, "largest_force_ev_per_angstrom": 0.052, "relaxed_positions_of_atoms_that_moved_over_0.15_angstrom": {"Al2": [7.81, 8.62, 8.77], "Al3": [4.69, 10.07, 10.38], "Al4": [2.33, 4.98, 5.55], "Al5": [9.68, 1.18, 1.6], "Al8": [0.98, 0.48, 2.88], "Al10": [7.79, 11.66, 9.38], "Al11": [1.06, 2.44, 1.08], "Al12": [5.77, 10.47, 7.49], "Al15": [4.91, 8.02, 3.5], "Al18": [5.83, 10.89, 4.47], "Al20": [8.93, 0.09, 4.37], "Al21": [2.25, 7.76, 8.82], "La22": [8.03, 2.15, 6.9], "La26": [11.42, 0.67, 7.01], "La28": [4.02, 11.35, 1.42], "La30": [2.41, 4.72, 9.98], "La31": [5.09, 7.16, 7.6], "La33": [7.53, 10.33, 0.64], "La34": [7.95, 5.39, 9.3], "La36": [7.64, 8.37, 5.21], "La37": [4.81, 6.82, -0.22], "La38": [5.92, 2.72, 10.68], "La39": [0.48, 8.58, 0.65], "La40": [3.52, 2.07, 5.34], "La41": [10.64, 9.99, 9.72], "La42": [3.38, 4.83, 2.38], "O43": [9.32, 0.68, 8.51], "O44": [8.6, 0.27, 2.65], "O46": [10.78, 2.92, 6.96], "O48": [9.67, 9.9, 4.84], "O50": [0.81, 5.41, 6.23], "O51": [7.96, 3.04, 9.14], "O52": [4.46, 0.49, 10.78], "O54": [11.17, 1.55, 2.58], "O56": [5.51, 7.31, 5.02], "O58": [3.21, 9.35, 11.26], "O59": [9.65, 11.39, 0.15], "O60": [1.89, 3.53, 4.63], "O62": [6.75, 7.46, 9.53], "O65": [5.3, 9.66, 0.12], "O66": [1.51, 0.5, 4.51], "O68": [5.19, 0.9, 3.62], "O69": [0.8, 8.4, 4.52], "O70": [10.23, 8.0, 2.87], "O71": [1.49, 6.82, 2.16], "O73": [4.82, 9.64, 8.7], "O74": [3.54, 6.85, 9.57], "O75": [4.88, 10.62, 5.95], "O76": [2.17, 1.24, 1.81], "O77": [0.71, 6.87, 8.93], "O78": [2.69, 7.88, 7.13], "O79": [5.01, 2.2, 1.31], "O80": [9.42, 8.15, 8.38], "O81": [8.1, 9.96, 9.86], "O84": [7.51, 0.91, 11.07], "O85": [3.32, 8.82, 3.64], "O86": [6.57, 0.57, 8.26], "O90": [6.93, 9.12, 7.29], "O93": [5.64, 5.13, 8.54], "O94": [6.89, 4.91, 11.44], "O95": [2.81, 6.16, 4.37], "O96": [6.04, 9.46, 3.43], "O97": [4.77, 6.83, 2.19], "O98": [0.45, 9.8, 7.13], "O99": [3.51, 4.93, 0.09], "O102": [11.83, 10.12, 2.86], "O103": [3.59, 4.52, 6.66], "P105": [2.09, 9.74, 10.0]}}, {"charge": "0", "unpaired_electrons": 1, "carriers": "on or beside the defect", "formation_energy_in_r2scan_ev": 7.14, "bonds_of_the_added_P": "Al at 2.27, Al at 2.29, La at 2.80, La at 2.89, La at 2.98 Å", "atoms_with_most_spin": [{"atom": "P105", "spin": 0.62}, {"atom": "O98", "spin": 0.15, "from_the_added_atom_angstrom": 2.8, "bonds": "La at 2.37, La at 2.38, La at 2.49, La at 2.58 Å"}], "unpaired_electrons_tried_in_either_method": [1], "starts": {"HSE06": 1, "r²SCAN": 12}, "largest_force_ev_per_angstrom": 0.051, "relaxed_positions_of_atoms_that_moved_over_0.15_angstrom": {"Al3": [3.83, 9.89, 9.9], "Al10": [7.42, 11.67, 9.61], "Al12": [5.6, 10.56, 7.38], "Al21": [2.11, 7.68, 8.71], "La36": [7.7, 8.37, 5.38], "La39": [0.77, 8.61, 0.53], "La41": [10.28, 10.22, 9.59], "O49": [9.3, 5.33, -0.72], "O52": [4.25, 0.24, 10.43], "O58": [3.75, 9.07, 11.46], "O59": [9.66, 11.22, 0.21], "O73": [4.41, 9.61, 8.27], "O74": [3.46, 6.93, 9.47], "O77": [0.61, 6.78, 8.95], "O80": [9.21, 8.29, 8.29], "O81": [7.87, 10.0, 9.98], "O84": [6.89, 1.08, 11.13], "O88": [12.03, 3.84, 9.25], "O90": [6.76, 9.21, 7.3], "O93": [5.68, 5.07, 8.61], "P105": [1.6, 9.77, 9.52]}}, {"charge": "−1", "unpaired_electrons": 0, "lowest_of_the_charges_tried_at_fermi_levels": "above 3.02 eV", "formation_energy_in_r2scan_ev": 8.65, "correction_included_in_hse06_ev": 0.05, "bonds_of_the_added_P": "Al at 2.23, Al at 2.25, La at 2.76, La at 2.81, La at 2.91 Å", "unpaired_electrons_tried_in_either_method": [0], "starts": {"HSE06": 1, "r²SCAN": 8}, "largest_force_ev_per_angstrom": 0.032, "relaxed_positions_of_atoms_that_moved_over_0.15_angstrom": {"Al3": [3.8, 9.84, 10.02], "Al21": [2.08, 7.74, 8.75], "La41": [10.37, 10.23, 9.5], "O48": [9.69, 9.8, 4.77], "O52": [4.28, 0.2, 10.5], "O58": [3.91, 9.05, 11.61], "O59": [9.67, 11.32, 0.13], "O73": [4.44, 9.56, 8.38], "O74": [3.43, 6.94, 9.48], "O77": [0.59, 6.79, 8.93], "O80": [9.22, 8.29, 8.25], "O81": [7.93, 9.98, 9.99], "O88": [12.0, 3.86, 9.25], "O90": [6.75, 9.2, 7.32], "O98": [0.21, 9.98, 6.77], "P105": [1.61, 9.76, 9.62]}}]}